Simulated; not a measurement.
{"formula": "AgPd(SO4)2", "space_group": "P-1", "property": "Bader charges", "method": {"name": "r²SCAN, with Bader's analysis of the density", "program": "our DFT code", "known_error": "In our tests on over 100 crystals, our DFT code's and VASP's mean charges of an element differed by 0.01 e in the median, and by about 0.3 e at most, in perchlorates, where our DFT code's match a calculation with all the electrons."}, "notes": ["Sites are numbered by element in the order of the structure's list, and are given only where an element's atoms differ by 0.05 e or more.", "A Bader charge is not an oxidation state: in a salt it's usually smaller, and in an alloy it also counts how the atoms share the space.", "Our own script averages the atoms' charges, and gives any maximum of the density on a bond between two like atoms of a non-metal or metalloid to those atoms.", "The remaining notes are on the crystal's structure and ground state.", "r²SCAN can choose the wrong magnetic order, or give one to a crystal that really has none."], "caution": "The crystal's structure or ground state is in some doubt; see the notes after the results.", "values": {"mean_charges_e": {"Ag": 0.82, "Pd": 1.47, "S": 4.04, "O": -1.3}, "charges_of_unlike_sites_e": {"O1": -1.25, "O2": -1.33, "O3": -1.35, "O4": -1.26}, "mean_basin_volumes_Å3": {"Ag": 19.1, "Pd": 12.4, "S": 3.5, "O": 13.1}}, "structure": {"cell": {"a": 4.663, "b": 4.756, "c": 7.794, "alpha": 75.55, "beta": 73, "gamma": 60.92}, "sites": [["Ag", "1a", 0, 0, 0], ["Pd", "1h", 0.5, 0.5, 0.5], ["S", "2i", 0.2344, 0.2517, 0.259], ["O", "2i", 0.0894, 0.4709, 0.6693], ["O", "2i", 0.2119, 0.9429, 0.318], ["O", "2i", 0.3078, 0.3185, 0.0626], ["O", "2i", 0.4873, 0.766, 0.671]], "relaxed_in": "r²SCAN", "starting_structure": "a calculated one from the Alexandria database"}, "ground_state": {"method": "r²SCAN", "program": "our DFT code", "energy_above_hull_meV_per_atom": 18, "magnetic_order": "antiferromagnetic"}, "notes_on_the_results": {"notes": ["The remaining notes are on the crystal's structure and ground state.", "The crystal's relaxation began in space group R-3 with 12 atoms in the primitive cell, and didn't keep that symmetry.", "Without a U, the gap in r²SCAN of a compound with moments on an open d shell can be several times too narrow."]}, "run_times": {"this_property": ["Our DFT code, r²SCAN single point with Bader charges (24 atoms, 144 k-points, spin-polarised): 57 s on 16 vCPUs (AMD EPYC)."]}}